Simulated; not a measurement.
{"formula": "Ba3Mg2PuO9", "space_group": "P-3m1", "property": "Bader charges", "method": {"name": "r²SCAN, with Bader's analysis of the density", "program": "our DFT code", "known_error": "In our tests on over 100 crystals, our DFT code's and VASP's mean charges of an element differed by 0.01 e in the median, and by about 0.3 e at most, in perchlorates, where our DFT code's match a calculation with all the electrons."}, "notes": ["Sites are numbered by element in the order of the structure's list, and are given only where an element's atoms differ by 0.05 e or more.", "A range is over the atoms of one site, which the magnetic order or its distortion makes unlike.", "A Bader charge is not an oxidation state: in a salt it's usually smaller, and in an alloy it also counts how the atoms share the space.", "Our own script averages the atoms' charges, and gives any maximum of the density on a bond between two like atoms of a non-metal or metalloid to those atoms.", "Electrons between the atoms, as in an electride, count as an atom's unless the density has a maximum there.", "The values leave out spin–orbit coupling.", "The remaining notes are on the crystal's structure and ground state.", "A partly filled 5f shell has several states in r²SCAN, and a calculation can end in one that is up to 0.1 eV per atom above the lowest, with another gap and another ranking of the magnetic orders.", "r²SCAN can give a metal moments that are too large, or that the real one lacks, and can choose the wrong order."], "caution": "The crystal's structure or ground state is in some doubt; see the notes after the results.", "values": {"mean_charges_e": {"Ba": 1.59, "Mg": 1.75, "Pu": 2.67, "O": -1.22}, "charges_of_unlike_sites_e": {"O1": {"from": -1.37, "to": -1.32}, "O2": -1.15}, "mean_basin_volumes_Å3": {"Ba": 22.2, "Mg": 4.7, "Pu": 12.5, "O": 13.9}}, "structure": {"cell": {"a": 5.808, "c": 7.299}, "sites": [["Ba", "1a", 0, 0, 0], ["Ba", "2d", "1/3", "2/3", 0.304], ["Mg", "2d", "1/3", "2/3", 0.8415], ["Pu", "1b", 0, 0, 0.5], ["O", "3e", 0.5, 0, 0], ["O", "6i", 0.162, 0.838, 0.6588]], "relaxed_in": "r²SCAN", "starting_structure": "a calculated one from the Alexandria database"}, "ground_state": {"method": "r²SCAN", "program": "our DFT code", "energy_above_hull_meV_per_atom": 49, "magnetic_order": "ferrimagnetic"}, "notes_on_the_results": {"notes": ["The remaining notes are on the crystal's structure and ground state.", "The ground state's moments on plutonium are the spins alone, without the orbital moments that spin–orbit coupling brings. The real moments on plutonium, and their order, may be quite different, or they may vanish.", "In its magnetic order, a distortion strains the crystal by up to 0.3% and shifts atoms by up to 0.05 Å, which is averaged out in the structure that is given.", "The ground state's Fermi level lies about 0.4 eV below a gap of about 0.7 eV, with 2 holes between them for every 30 atoms. r²SCAN puts the filled 5f levels of plutonium too high and the empty ones too low, which can close a gap, and then makes its magnetic order unreliable. Such salts are usually insulators, so the real crystal may well have a gap."]}, "run_times": {"this_property": ["Our DFT code, r²SCAN single point with Bader charges (30 atoms, 225 k-points, spin-polarised): 4.2 min on 16 vCPUs (Intel Xeon)."]}}